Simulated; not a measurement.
{"formula": "BiInS", "space_group": "C2/m", "property": "Seebeck coefficient against doping and temperature", "of": {"carriers": "electrons"}, "method": {"name": "Boltzmann equation at a constant relaxation time, on r²SCAN's bands with spin–orbit coupling and without rVV10", "program": "The DFT code and BoltzTraP2 26.3.1", "known_error": "In our tests on 18 doped crystals with gaps under 1 eV in r²SCAN, it missed 76 measured coefficients by 24 μV/K in the median, and nine in ten by under 100."}, "notes": ["BoltzTraP2 interpolated the bands from 556 k-points that symmetry leaves distinct, and misses further points near the edges by about 1 meV.", "The undoped values hang on the gap, and the coefficient above all on the assumption that electrons and holes have the same relaxation time. At 300 K they hold only for a perfect crystal, since a real one's defects can outnumber so few carriers.", "Each mass is that of one parabolic band with as many electrons and the same conductivity or Seebeck coefficient. Those are of the electrons alone, and count the undoped crystal's own among them.", "The values without an axis are for grains of all orientations side by side. In so low a symmetry the axes are the conductivity's principal ones, which are found anew at each doping and temperature.", "While one sign of carrier conducts, the coefficient depends on how the relaxation time changes with energy, and not on its length. The second set of values has scattering in proportion to the density of states, which in doped crystals missed measurements by more, nearly always falling short, and sometimes had the wrong sign.", "Doping only moves the Fermi level in the static crystal's bands, which is crude at 10²¹ per cm³. Phonon drag and polarons are left out, and whether the crystal can be so doped or so heated isn't calculated.", "The remaining notes are on the crystal's structure and ground state.", "The ground state's two gaps alone don't show whether spin–orbit coupling has inverted the bands.", "Without spin–orbit coupling, the gap in r²SCAN+rVV10 of a compound of Pb, Bi or Po can be far wider than the real one, as it is in PbTe and Bi₂Te₃.", "With spin–orbit coupling a gap in r²SCAN+rVV10 is usually too narrow, unless the bands are inverted, so it needn't be nearer the real one than the gap without."], "caution": "Some of these results are doubtful; see the notes after them.", "structure": {"cell": {"a": 12.484, "b": 4.084, "c": 7.803, "beta": 115.59}, "sites": [["Bi", "4i", 0.1512, 0, 0.4435], ["In", "4i", 0.1706, 0, 0.0924], ["S", "4i", 0.3873, 0, 0.1292]], "relaxed_in": "r²SCAN+rVV10", "starting_structure": "a calculated one from the Alexandria database"}, "values": {"net_doping_per_cm3": [1e+18, 1e+19, 1e+20, 1e+21], "seebeck_coefficient_microvolt_per_K": {"300 K": [-309, -140, -45, null], "600 K": [-147, -221, -89, null], "900 K": [-34, -151, -135, null]}, "seebeck_coefficient_with_scattering_by_density_of_states_microvolt_per_K": {"300 K": [-240, -77, -19, null], "600 K": [-246, -151, -35, null], "900 K": [-166, -163, -57, null]}, "seebeck_coefficient_by_axis_microvolt_per_K": {"best conducting": {"300 K": [-307, -139, -46, null], "600 K": [-33, -213, -89, null], "900 K": [85, -72, -134, null]}, "second": {"300 K": [-312, -144, -44, null], "600 K": [-281, -231, -89, null], "900 K": [-214, -237, -134, null]}, "third": {"300 K": [-306, -132, -41, null], "600 K": [-254, -213, -88, null], "900 K": [-173, -208, -144, null]}}, "conductivity_over_relaxation_time_1e18_per_ohm_m_s": {"300 K": [0.19, 1.7, 11, null], "600 K": [0.36, 1.4, 10, null], "900 K": [1.4, 1.9, 9.2, null]}, "conductivity_over_relaxation_time_by_axis_1e18_per_ohm_m_s": {"best conducting": {"300 K": [0.26, 2.3, 15, null], "600 K": [0.57, 1.9, 14, null], "900 K": [2.5, 2.8, 12, null]}, "second": {"300 K": [0.24, 2.1, 14, null], "600 K": [0.39, 1.9, 14, null], "900 K": [1.4, 2.2, 12, null]}, "third": {"300 K": [0.073, 0.64, 3.3, null], "600 K": [0.11, 0.5, 3.2, null], "900 K": [0.4, 0.58, 3.0, null]}}, "undoped_seebeck_coefficient_microvolt_per_K": {"300 K": -62, "600 K": -27, "900 K": -16}, "undoped_seebeck_coefficient_with_scattering_by_density_of_states_microvolt_per_K": {"300 K": -435, "600 K": -237, "900 K": -164}, "undoped_seebeck_coefficient_by_axis_microvolt_per_K": {"best conducting": {"300 K": 123, "600 K": 111, "900 K": 105}, "second": {"300 K": -278, "600 K": -224, "900 K": -206}, "third": {"300 K": -440, "600 K": -217, "900 K": -167}}, "undoped_conductivity_over_relaxation_time_1e18_per_ohm_m_s": {"300 K": 0.0059, "600 K": 0.31, "900 K": 1.4}, "undoped_conductivity_over_relaxation_time_by_axis_1e18_per_ohm_m_s": {"best conducting": {"300 K": 0.01, "600 K": 0.55, "900 K": 2.6}, "second": {"300 K": 0.0059, "600 K": 0.3, "900 K": 1.3}, "third": {"300 K": 0.0016, "600 K": 0.086, "900 K": 0.38}}, "undoped_carriers_of_each_sign_per_cm3": {"300 K": 1.8e+16, "600 K": 1.3e+18, "900 K": 7.2e+18}, "fermi_level_above_the_conduction_band_bottom_eV": {"300 K": [-0.02, 0.06, 0.22, null], "600 K": [-0.09, 0.01, 0.21, null], "900 K": [-0.08, -0.03, 0.18, null]}, "conductivity_mass_in_electron_masses": {"300 K": [0.15, 0.17, 0.26, null], "600 K": [0.19, 0.2, 0.28, null], "900 K": [0.24, 0.25, 0.31, null]}, "seebeck_mass_in_electron_masses": {"300 K": [0.24, 0.26, 0.32, null], "600 K": [0.28, 0.29, 0.34, null], "900 K": [0.32, 0.33, 0.38, null]}, "highest_power_factor_over_relaxation_time_1e10_W_per_m_K2_s": {"300 K": 4.0, "600 K": 17, "900 K": 35}, "doping_at_that_power_factor_per_cm3": {"300 K": 5e+20, "600 K": 6e+20, "900 K": 8e+20}, "seebeck_coefficient_at_that_power_factor_microvolt_per_K": {"300 K": -35, "600 K": -69, "900 K": -93}, "with_a_coefficient_of_at_least_100_microvolt_per_K": {"highest_power_factor_over_relaxation_time_1e10_W_per_m_K2_s": {"300 K": 3.3, "600 K": 9.0, "900 K": 21}, "doping_at_that_power_factor_per_cm3": {"300 K": 1e+19, "600 K": 4e+19, "900 K": 3e+20}, "seebeck_coefficient_at_that_power_factor_microvolt_per_K": {"300 K": -123, "600 K": -137, "900 K": -100}}, "gap_of_these_bands_eV": 0.31}, "ground_state": {"method": "r²SCAN+rVV10", "program": "dft", "energy_above_hull_meV_per_atom": 50, "magnetic_order": "none"}, "notes_on_the_results": {"notes": ["The undoped crystal's own electrons and holes change the coefficient by 10 μV/K or more up to 10¹⁸ per cm³ at 600 K and up to 10¹⁹ at 900 K, and the second set's often at heavier doping and lower temperature too. Those values hang on the gap, and on giving electrons and holes the same relaxation time. r²SCAN usually makes a gap too narrow. HSE06 gives these bands a gap of 0.41 eV.", "The bands have a gap of 0.31 eV, against a gap of 0.77 eV without spin–orbit coupling.", "Within 0.3 eV of their bottom, the conduction bands have minima at a point near k = (0.59, 0, 0.13) (2 valleys). Here k is in the reciprocal axes of the conventional cell. Valleys with a barrier of under 15 meV between them count as one.", "A null Seebeck coefficient at one doping is where the Fermi level would lie over 0.5 eV beyond the gap, which wasn't calculated.", "The highest power factor is sought among the dopings of 10¹⁷ to 10²¹ per cm³ that give the coefficient the carriers' own sign, and leave the Fermi level within 0.5 eV of the gap. At 300, 600 and 900 K it is still rising at one of those limits. At 300, 600 and 900 K its coefficient is under 100 μV/K in size, so the carriers' own conduction of heat would leave a poor thermoelectric.", "The remaining notes are on the crystal's structure and ground state.", "The crystal lies 50 meV per atom above another structure of this formula, one built by analogy with a form of BiInTe, in space group Pnma."]}, "run_times": {"this_property": ["r²SCAN single point (6 atoms, 60 k-points): 9 s on 4 vCPUs (Intel Xeon Platinum 8488C).", "r²SCAN single point (6 atoms, 240 k-points): 3 s on one H100 GPU.", "r²SCAN single point with band energies, 3 runs (6 atoms, 120 k-points): from 5 s (bands at 17 k-points) to 19 s (bands at 225 k-points) on 4 vCPUs, summing to 30 s.", "r²SCAN+SOC single point with band energies, 4 runs (6 atoms, 108 k-points): from 14 s (bands at 69 k-points) to 29 s (bands at 254 k-points) on 16 vCPUs (AMD EPYC), summing to 83 s.", "BoltzTraP2, band interpolation and Boltzmann transport (6 atoms, 4 bands, 556 irreducible k-points): 23 s on 4 vCPUs (AMD EPYC).", "BoltzTraP2, band interpolation and search for valleys (6 atoms, 4 bands, 556 irreducible k-points): 21 s on 4 vCPUs (AMD EPYC).", "Together these used 28 vCPU-minutes and 3 s of an H100."]}}